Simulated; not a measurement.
{"formula": "Zr4VZn3", "space_group": "P4/mmm", "property": "magnetic moments under pressure", "method": {"name": "r²SCAN, from cells of slightly less and more volume with the shape and atoms relaxed, at 0 K", "program": "dft", "known_error": "In our tests of r²SCAN on three strongly magnetic metals, the net moment's fall with pressure was within 12% of the measured one in two of them, but three times too small in YFe₂, and in 29 crystals whose d ln m/d ln V was 1 or more, another meta-GGA found no magnetic order in half, and typically differed by a factor of two in the rest."}, "notes": ["The remaining notes are on the crystal's structure and ground state.", "r²SCAN can give a metal moments that are too large, or that the real one lacks, and can choose the wrong order."], "structure": {"cell": {"a": 3.346, "c": 13.336}, "sites": [["Zr", "2g", 0, 0, 0.1277], ["Zr", "2g", 0, 0, 0.3762], ["V", "1c", 0.5, 0.5, 0], ["Zn", "1d", 0.5, 0.5, 0.5], ["Zn", "2h", 0.5, 0.5, 0.2517]], "relaxed_in": "r²SCAN", "starting_structure": "a calculated one from the Alexandria database"}, "values": {"log_moment_slope_with_log_volume": 0.82, "hydrostatic_bulk_modulus_GPa": 112}, "ground_state": {"method": "r²SCAN", "program": "dft", "energy_above_hull_meV_per_atom": 0, "magnetic_order": "antiferromagnetic"}, "notes_on_the_results": {"notes": ["With 2% less and more volume (steps of 0.02 in ln V), and the shape and atoms relaxed, in the same magnetic order, the pressure changes by +2.32 and −2.15 GPa, which is a bulk modulus of 112 GPa. Each 1% of volume changes a by 0.32% and c by 0.36%.", "The integral of the spin density's size, which is 0.43 μB per atom, changes by −1.71% when squeezed and by +1.59% when stretched, so d ln m/d ln V is 0.82."]}, "run_times": {"this_property": ["r²SCAN relaxation in a fixed cell, 5 runs (16 atoms, 288 k-points, spin-polarised): from 29 s (2 steps) to 47 s (4 steps) on 16 vCPUs (AMD EPYC), summing to 3.1 min."]}}